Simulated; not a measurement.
{"formula": "Y6Sb3As2Se", "space_group": "C2/m", "property": "optical response and colour of a metal", "method": {"name": "r²SCAN+rVV10", "program": "dft", "known_error": "In our tests on 21 metals, its reflectance near 633 nm missed the measured one by 4 percentage points in the median, but by 19 to 28 in copper, TiN and AuAl₂, and in an earlier test by 38 in VN."}, "notes": ["The spectrum is that of independent particles, without local fields or spin–orbit coupling. The free electrons' damping isn't calculated, but taken as 0.1 eV. The transitions between bands are smeared by 0.1 eV, and their lifetimes, which would smooth peaks and dips, are left out.", "A reflectance is a flat surface's at normal incidence, and the colour is that of its mirror reflection in daylight. They and ε are means over polarisations. The film is free-standing and has that mean ε, and the sunlight is AM1.5G. The sphere is far smaller than the wavelength, and a value for a range is a mean over photon energy.", "The lowest plasmon is taken as the first energy at which ε₁ rises through zero with an ε₂ under 2, or under 5 if that zero is sharp. The strongest peak of energy loss can lie far higher."], "values": {"unscreened_plasma_energy_of_free_electrons_eV": 3.18, "least_unscreened_plasma_energy_over_polarisations_eV": 3.05, "polarisation_of_plasmon_and_onset": "none, as they are those of the mean ε", "lowest_plasmon_eV": 0.84, "interband_onset_eV": null, "width_of_clear_window_above_plasmon_eV": 0.14, "reflectance_percent": {"450 nm": 35, "550 nm": 36, "633 nm": 37, "650 nm": 37}, "permittivity_at_633_nm": {"ε1": 9.2, "ε2": 10}, "interband_ε2": {"0.5 eV": 0.59, "0.75 eV": 0.28, "1 eV": 1.2, "1.25 eV": 5.3, "1.5 eV": 7.7, "2 eV": 9.9, "3 eV": 11, "5 eV": 9.3}, "colour_CIELAB": {"L*": 67, "a*": 1, "b*": 2, "C*": 2}, "sunlight_absorbed_by_an_opaque_piece_percent": 63, "daylight_through_a_10_nm_film_percent": 39, "width_of_hyperbolic_range_eV": 0.0, "absorption_of_a_small_sphere_in_water_um2_per_um3": {"400 to 700 nm": 11, "700 to 1350 nm": 4.0}, "mean_interband_ε2_from_800_to_2500_nm": 2.9}, "structure": {"cell": {"a": 18.47, "b": 4.225, "c": 8.476, "beta": 103.46}, "sites": [["Y", "4i", 0.1666, 0, 0.5951], ["Y", "4i", 0.1708, 0, 0.0742], ["Y", "4i", 0.4951, 0, 0.2514], ["Sb", "2a", 0, 0, 0], ["Sb", "4i", 0.3354, 0, 0.6665], ["As", "4i", 0.3336, 0, 0.1679], ["Se", "2c", 0, 0, 0.5]], "relaxed_in": "r²SCAN+rVV10", "starting_structure": "a calculated one from the Alexandria database"}, "ground_state": {"method": "r²SCAN+rVV10", "program": "dft", "energy_above_hull_meV_per_atom": 24, "magnetic_order": "none"}, "notes_on_the_results": {"notes": ["The free electrons' plasma energy is 3.18 eV (3.3 along b, 3.2 at 31° from c and 3.0 at 18° from a). With the transitions between bands, the lowest plasmon lies at 0.84 eV, where the mean ε₁ rises through zero and ε₂, with the free electrons' part, is 2.0. With such a loss a zero counts only if its width is under a fifth of its energy, and this one's width is 0.09 eV, which depends on the assumed damping.", "Up to 8 eV, the mean ε₂ of the transitions between bands has local peaks of 10 at 2.2 eV and 11 at 3.2 eV. It is already over 1 at 0.3 eV, the lowest energy that is looked at, so no onset is given. But it falls under 1 higher up. Counting only energies below 5 eV, it stays there longest from 0.44 eV, and that stretch ends at 0.98 eV. It stays under 1 from the plasmon up to 0.98 eV, which is a clear window of 0.14 eV.", "At 633 nm, depending on the polarisation, the reflectance runs from 36 to 38%, a contrast of 2 points.", "Between 0.5 and 5 eV, a small sphere of it in water absorbs with its most prominent peak at 0.77 eV, where its cross-section for each volume is 33 μm² per μm³ and ε is −3.2 + 2.3i. By 5 eV that cross-section has risen further, to 43. The sphere's plasmon needs ε₁ near −3.5 and a small ε₂.", "From 5.30 eV to 5.46 eV, ε₁ is negative for one polarisation and positive for another. But to count as hyperbolic it has to be larger in size than ε₂ in both, and no such range is 0.05 eV wide. Within that stretch it comes nearest at 5.39 eV, where ε is −0.39 + 9.1i at 38° from a and 0.40 + 9.5i along b."]}, "run_times": {"this_property": ["r²SCAN+rVV10 single point with independent-particle optics (12 atoms, 200 k-points, 100-point k-mesh for the optics, 199 bands, k·p interpolation between the k-points): 65 s on 16 vCPUs (AMD EPYC)."]}}